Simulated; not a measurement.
{"formula": "Co(H2PO4)2·2H2O", "space_group": "P2_1/c", "property": "lattice thermal conductivity", "of": {"temperature_K": 600}, "method": {"name": "the phonons' Boltzmann equation with three-phonon, four-phonon and isotope scattering but none by spins, and wave-like tunnelling between branches, on forces from r²SCAN+U+rVV10", "program": "The DFT code, phono3py 4.13 and FourPhonon 1.3, with our own scripts for the force constants", "known_error": "In our tests near 300 K, some in PBEsol, crystals that were too anharmonic for this method or had imaginary modes came out at 0.3 to 4 times the measured value."}, "notes": ["The forces are those of the antiferromagnetic state that was calculated, at 0 K. Heat that the spins carry is left out, and so is their scattering of phonons. That scattering would lower the lattice's part, above all where the spins are disordered. In our test at 300 K, MnF₂, MnO and MnTe, and NiO and Fe₂O₃ with a U, came out at 0.7 to 1.4 times their measured conductivities, but Cr₂O₃ at 3.4 times.", "An element's sites are numbered in the order in which the structure lists them.", "Wavevectors q are in the reciprocal axes of the conventional cell.", "The remaining notes are on the crystal's structure and ground state.", "In our tests on oxides, the gap in r²SCAN with a U missed measured ones by 0.5 eV on average, and was about as often too wide as too narrow.", "r²SCAN+U+rVV10 can choose the wrong magnetic order, or give one to a crystal that really has none."], "caution": "Some of these results are doubtful; see the notes after them.", "structure": {"cell": {"a": 5.24, "b": 9.897, "c": 8.603, "beta": 124.45}, "sites": [["Co", "2a", 0, 0, 0], ["H", "4e", 0.1268, 0.2224, 0.5105], ["H", "4e", 0.4548, 0.6106, 0.0984], ["H", "4e", 0.4062, 0.5775, 0.3368], ["H", "4e", 0.4155, 0.0461, 0.7295], ["P", "4e", 0.0907, 0.7152, 0.8375], ["O", "4e", 0.0264, 0.1689, 0.8597], ["O", "4e", 0.1323, 0.6329, 0.3655], ["O", "4e", 0.1458, 0.1669, 0.616], ["O", "4e", 0.4049, 0.6406, 0.9735], ["O", "4e", 0.4709, 0.0379, 0.2075]], "relaxed_in": "r²SCAN+U+rVV10 (U = 2.3 eV on Co)", "starting_structure": "a measured one from the Crystallography Open Database"}, "values": {"conductivity_W_per_m_K": null}, "ground_state": {"method": "r²SCAN+U+rVV10", "program": "dft", "energy_above_hull_meV_per_atom": 0, "magnetic_order": "antiferromagnetic"}, "notes_on_the_results": {"notes": ["The conductivity isn't settled, since the calculation gives its phonons a mean width of 28.4% of their frequencies, counting none as over 100%, which is too wide for the method, whose limit is 8%. That width may be the method's error, since the crystal has stiff bonds, with phonons up to 3402 cm⁻¹, and where such bonds swing, as in a molecular ion, this method can overstate four-phonon scattering. Without four-phonon scattering, whose calculated rates are unsure once they are so high, the mean width would be 4.9%. The fitted force constants give no imaginary phonon.", "Much of the heat would pass by tunnelling between modes, which this method overestimates in a crystal of weakly bound layers, chains or molecules. The solution itself came to 1.71 W/(m K), as a mean over directions. That and the figures below may be far off, and count as no values. In our tests, crystals that were too anharmonic mostly came out at 0.4 to 0.9 times their measured conductivities, but CuI at 4 times. The force constants were fitted to the forces in 70 randomly displaced supercells, with Born charges found by perturbation theory with PBEsol+U, on the crystal as relaxed in that, with a U of 3.32 eV on Co.", "By direction, the solution came to 1.50 W/(m K) along a, 1.67 along b and 2.23 along c, and its principal values are 1.24, 1.67 and 2.24. The lowest lies 4° from the normal to b and c. The lowest isn't settled, since much of it is tunnelling between modes, which this method overestimates across weakly bound layers or chains.", "The heat capacity is 3.35 MJ/(m³ K). In displacements as large as classical thermal motion's, the cubic forces are 22% of the harmonic ones. The strongest bonds set that figure, which says little of a loosely held atom. Over all the modes, most of which carry little heat, the phonons' widths are on average 28.4% of their frequencies, and would be 4.9% without four-phonon scattering. Four-phonon collisions make 55% of the scattering of those that carry the heat.", "Half of the heat is carried by phonons below 56 cm⁻¹, and nine tenths below 353, in a spectrum that reaches 3402 and whose widest gap runs from 1680 to 2741. Half is carried by free paths of over 1.9 nm, in modes that hold 0.60% of the heat capacity. Half is carried by phonons that are faster than 2.7 km/s, and half by those that live longer than 0.62 ps. These medians follow whichever modes still carry the heat, so more scattering can raise them.", "By frequency, in steps of 100 cm⁻¹ from zero, the shares of the heat are 63, 13, 10, 5, 3 and 2%, with 4% above 600. By branch, counted from the lowest at each wavevector, the first 6 carry 25, 26, 6, 2, 1 and 1%, and the other 120 together 39%.", "These are the 8 modes with the largest shares of the heat on this mesh of 105 wavevectors, each with its number of equivalent wavevectors, its frequency, speed and lifetime, and their joint share: branch 2 at q = (1/7, 0, 0), ×2, 37 cm⁻¹, 3.1 km/s, 4.5 ps, 5.1%; branch 2 at q = (1/7, 0, −1/5), ×2, 32 cm⁻¹, 3.3 km/s, 3.4 ps, 4.2%; branch 1 at q = (0, 0, 1/5), ×2, 26 cm⁻¹, 2.7 km/s, 5.0 ps, 4.2%; branch 1 at q = (1/7, 1/3, −1/5), ×4, 45 cm⁻¹, 2.8 km/s, 2.1 ps, 3.8%; branch 2 at q = (0, 1/3, 0), ×2, 43 cm⁻¹, 3.6 km/s, 1.8 ps, 3.8%; branch 2 at q = (1/7, 1/3, −1/5), ×4, 51 cm⁻¹, 3.3 km/s, 1.3 ps, 3.4%; branch 1 at q = (0, 1/3, 0), ×2, 37 cm⁻¹, 2.9 km/s, 2.2 ps, 3.1%; branch 1 at q = (1/7, 0, −1/5), ×2, 31 cm⁻¹, 3.0 km/s, 2.8 ps, 2.8%. The modes nearest Γ also stand for the longer waves that the mesh misses, so their shares, and those of the lowest frequencies, depend on the mesh. The four-phonon rates are sampled at random, so the lifetime and share of a mode that is scattered mostly that way can be far off.", "It would be 38% higher without four-phonon scattering, the same with one isotope of each element, and the same by relaxation times, which treat every collision as resisting the flow. Tunnelling between modes gives 82% of it, or 1.4 W/(m K), which is left out of the shares of the heat above. Our own correction for the longest sound waves, which phono3py's mesh samples poorly, gives 3% of the conductivity. In grains of 100 nm, whose walls scatter every phonon, it is 1.70 W/(m K), or 99% as much. That includes 1.4 W/(m K) of tunnelling, which was calculated again with the walls' scattering added to the modes' widths. Of the heat in those grains, tunnelling aside, half is carried below 58 cm⁻¹ and nine tenths below 375, and the lowest three branches carry 55%. Tunnelling isn't calculated again for the mean values without four-phonon scattering and with one isotope of each element, but is held at 1.4 W/(m K).", "By the fitted force constants, the lowest optical mode at Γ is 73 cm⁻¹, with 76% of its kinetic energy on O (32% on O4 and 29% on O3) and 22% on P; and the lowest mode of the waves that double the cell, at q = (0, 1/2, 0), is 52 cm⁻¹, moving the atoms mostly along a, with 61% of its kinetic energy on O (18% on O4 and 14% on O3), 22% on P and 15% on Co. A mode can be low because its atoms are heavy, so these shares needn't show which atom is held most loosely.", "At 600 K its phonons are strongly damped. Heat then also shifts their frequencies, which is left out, and can change the value by a third or more. The widths and the four-phonon share may be too high, and the conductivity too low, since the crystal has stiff bonds, with phonons up to 3402 cm⁻¹, and where such bonds swing, as in a molecular ion, this method can overstate four-phonon scattering. Hydrogen's zero-point motion is large, and its effect on the force constants is left out. In our test, r²SCAN gave LiH 1.5 times its measured conductivity, and NaH 3 times a pressed pellet's.", "A separate calculation of its harmonic spectrum, by frozen waves, found no imaginary mode at its own wavevectors."]}, "run_times": {"this_property": ["Drawing of randomly displaced supercells: 7 s on 4 vCPUs (AMD EPYC).", "r²SCAN+U+rVV10 single point, 74 runs (spin-polarised): from 29 s (210 atoms, 1 k-point) to 9.2 min (210 atoms, 4 k-points) on 16 vCPUs, summing to 3.2 h.", "PBEsol+U single point, 2 runs (42 atoms, 36 k-points, spin-polarised): 11 to 12 s each on 16 vCPUs (AMD EPYC).", "PBEsol+U search for the lowest filling of the orbitals (42 atoms, 8 k-points, spin-polarised, light settings): 2.2 min on 4 vCPUs (Intel Xeon).", "PBEsol+U relaxation, 2 runs (42 atoms, spin-polarised): 31 s (108 k-points, 2 steps) and 44 s (36 k-points, 12 steps) on 16 vCPUs (AMD EPYC).", "PBEsol+U single point with band energies, 2 runs (42 atoms, 108 k-points, spin-polarised): 25 s (bands at 37 k-points) and 46 s (bands at 109 k-points) on 16 vCPUs (AMD EPYC).", "PBEsol+U DFPT permittivity and Born charges with their ground state (42 atoms, 36 k-points, further k-points of its own for the field's response, spin-polarised): 3.9 min on 16 vCPUs (AMD EPYC).", "phono3py and FourPhonon, phonon Boltzmann transport with three-phonon scattering and randomly sampled four-phonon processes, after a fit of force constants to given forces (42 atoms, 105 three-phonon q-points): 20 min on 16 vCPUs (AMD EPYC).", "Together these used 58 vCPU-hours."]}}